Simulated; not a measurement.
{"formula": "Tl2ScPuS4", "space_group": "P2/m", "property": "magnetic ground state among collinear orders", "method": {"name": "r²SCAN+rVV10", "program": "dft", "known_error": "On compounds of Ce, Yb and the actinides in our tests, it told rightly whether a magnet has a net moment or is an antiferromagnet in 29 of 41, and gave moments to 30 of 43 that have no magnetic order."}, "notes": ["The moments are spins alone, and a site's is that within a sphere whose radius is about 0.4 of its atom's shortest bond.", "The values with spin–orbit coupling rest on a further run, with no atom moved and the spins started along c. All the others leave it out. A small change in an actinide's spin doesn't show that the coupling matters little.", "A partly filled 5f shell has several states in r²SCAN, and a calculation can end in one that is up to 0.1 eV per atom above the lowest, with another gap and another ranking of the magnetic orders.", "The moments on plutonium are the spins alone, without the orbital moment, which opposes the spin and is usually as large or larger. The real moments on plutonium, and their order, may be quite different, or they may vanish. With five 5f electrons plutonium's real moment is about 1 μB at most, and with six it is zero, so a larger spin here doesn't mean a larger real moment.", "r²SCAN puts the filled 5f levels of plutonium too high and the empty ones too low, so the real gap may be much wider than r²SCAN's.", "With spin–orbit coupling a gap in r²SCAN+rVV10 is usually too narrow, so it needn't be nearer the real one than the gap without."], "caution": "Some of these results are doubtful; see the notes after them.", "values": {"magnetic_order": "antiferromagnetic", "kind_of_order_is_decided_in_this_method": true, "net_moment_μB_per_formula_unit": 0.0, "site_moments_μB": {"Pu": [4.67, -4.67]}, "with_spin_orbit": {"sizes_of_spin_moments_μB": {"Pu": 4.49}}, "without_it_on_the_same_k_points": {"sizes_of_spin_moments_μB": {"Pu": 4.67}}}, "structure": {"cell": {"a": 6.862, "b": 3.922, "c": 7.723, "beta": 106.69}, "sites": [["Tl", "1a", 0, 0, 0], ["Tl", "1e", 0.5, 0.5, 0], ["Sc", "1f", 0, 0.5, 0.5], ["Pu", "1g", 0.5, 0, 0.5], ["S", "2m", 0.2151, 0, 0.6923], ["S", "2n", 0.2493, 0.5, 0.301]], "relaxed_in": "r²SCAN+rVV10", "starting_structure": "a calculated one from the Alexandria database"}, "ground_state": {"method": "r²SCAN+rVV10", "program": "dft", "energy_above_hull_meV_per_atom": 19}, "notes_on_the_results": {"notes": ["By their coarse meshes of k-points, the list's energies can be several meV off.", "Spins are opposed in all of the Pu–Pu pairs at 3.92 Å. The spins form alternating (110) layers, 3.4 Å apart.", "This is the lowest state found from 11 collinear starts. The list's distances and energies, per Pu, are from rougher runs with fewer k-points, on the structure relaxed from parallel spins. With the two compared states relaxed and with the full k-points, this state lies 11.2 meV per Pu below parallel spins. The list leaves out further states, from −5.9 up."]}}